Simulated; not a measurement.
{"formula": "Ba2In3Bi5", "space_group": "Ibam", "property": "electric field gradients and quadrupole couplings", "method": {"name": "r²SCAN+rVV10", "program": "dft", "known_error": "In our tests on 74 crystals, 83 quadrupole couplings of various elements lay typically 10% from the measured ones, and within 25% four times in five, though small ones can be far off."}, "notes": ["The gradients are for atoms at rest. Vzz is the tensor's principal value of largest size. A coupling is the size of eQVzz/h, for the isotope's tabulated quadrupole moment Q (Stone, IAEA, INDC(NDS)-0833, 2021, and for Bi arXiv:2503.19488). A site's number counts its element's sites in the structure's order. The gradients are calculated with harder PAW data than usual, which can change the gradients at elements other than Bi by about a tenth.", "Spin–orbit coupling is left out, which can move the gradients at and beside In and Bi. In our tests it moved some heavy elements' by next to nothing, and Bi's in Bi₂Se₃ by over half.", "At Ba, In1 and In2, a coarser mesh of k-points may change the gradient by up to a quarter, or by 0.04 × 10²¹ V/m² where it is small."], "caution": "Some of these results are doubtful; see the notes after them.", "structure": {"cell": {"a": 10.471, "b": 15.329, "c": 8.837}, "sites": [["Ba", "8j", 0.247, 0.1353, 0], ["In", "4a", 0, 0, 0.25], ["In", "8j", 0.1126, 0.3821, 0], ["Bi", "4b", 0.5, 0, 0.25], ["Bi", "8g", 0, 0.2723, 0.25], ["Bi", "8j", 0.1091, 0.8866, 0]], "relaxed_in": "r²SCAN+rVV10", "starting_structure": "a calculated one from the Alexandria database"}, "values": {"sites": {"Ba": {"Vzz_1e21_V_per_m2": -5.34, "asymmetry": 0.09, "isotope": "137Ba", "quadrupole_coupling_size_MHz": 30.5, "highest_NQR_line_MHz": 15.3}, "In1": {"Vzz_1e21_V_per_m2": 4.92, "asymmetry": 0.06, "isotope": "115In", "quadrupole_coupling_size_MHz": 91.8, "highest_NQR_line_MHz": 15.3}, "In2": {"Vzz_1e21_V_per_m2": -5.55, "asymmetry": 0.56, "isotope": "115In", "quadrupole_coupling_size_MHz": 104, "highest_NQR_line_MHz": 16.8}, "Bi1": {"Vzz_1e21_V_per_m2": 64.9, "asymmetry": 0.94, "Vzz_axis": "along b", "isotope": "209Bi", "quadrupole_coupling_size_MHz": 662, "highest_NQR_line_MHz": 102}, "Bi2": {"Vzz_1e21_V_per_m2": -67.9, "asymmetry": 0.39, "Vzz_axis": "at 76° to its shortest bond (to In)", "isotope": "209Bi", "quadrupole_coupling_size_MHz": 693, "highest_NQR_line_MHz": 114}, "Bi3": {"Vzz_1e21_V_per_m2": 25.1, "asymmetry": 0.26, "Vzz_axis": "along c", "isotope": "209Bi", "quadrupole_coupling_size_MHz": 257, "highest_NQR_line_MHz": 42.5}}}, "ground_state": {"method": "r²SCAN+rVV10", "program": "dft", "energy_above_hull_meV_per_atom": 93, "magnetic_order": "none"}, "notes_on_the_results": {"notes": ["By Löwdin's projections, Bi1's p orbital along the axis of Vzz holds 0.89 electrons, and the two across it 1.18 each on average; Bi2's p orbital along the axis of Vzz holds 1.36 electrons, and the two across it 1.01 each on average; Bi3's p orbital along the axis of Vzz holds 1.03 electrons, and the two across it 1.13 each on average. These counts move charge from anions to cations, so they compare only between sites with like neighbours, and to about 0.03 electron. In our tests such counts followed large changes of a gradient, but not always those of about 10%.", "Where the asymmetry is near 1, Vzz's sign and axis say little."]}, "run_times": {"this_property": ["r²SCAN+rVV10 single point with electric field gradients, 2 runs (20 atoms, 800 eV cutoff): 45 s (144 k-points) and 3.3 min (288 k-points) on 16 vCPUs.", "r²SCAN+rVV10 single point (20 atoms, 144 k-points): 75 s on 16 vCPUs (Intel Xeon).", "Together these used 85 vCPU-minutes."]}}